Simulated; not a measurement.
{"reaction": "[WO₂(OH)₂(H₂O)₂] + e⁻ ⇌ [WO(OH)₄(H₂O)]⁻", "what": "Reduction of W(VI) with only water's ligands, at a net charge of 0, to W(V), with no proton", "about": "An equilibrium in water at 25 °C and infinite dilution, of the sort that decides what wet etches, cleans and polishes dissolve and keep in solution. A complex here has one central atom, and is given in its lowest form found, with whatever number of bound waters that has. Ions and ligands are crossed to fill series, so many of these species would really precipitate, polymerise or react further, or form too slowly to be seen, and none of that is considered.", "series": ["Reduction of M(VI) with only water's ligands, at a net charge of 0, to M(V), with no proton", "Reduction of W(VI) with only water's ligands, at a net charge of q, to W(V), with no proton"], "method": {"solvent": "There are two models of the water, both inside a continuum. The fuller one gives each solute 12 explicit outer waters, beyond any that are bound to its centre. The other has no outer waters. The continuum has no hydrogen bonds, and hydrates small or highly charged ions too weakly, so without outer waters a reaction that neutralises charge is often too favourable by many powers of ten.", "structures": "The learned potential OrbMol-v2, with a cheap continuum and corrections from DFT, searched the number of bound waters, the donors, the protons' places, the shape and the conformation. The lowest forms were then relaxed in B3LYP-D4 by PySCF, in C-PCM water with SMD's radii, with def2-SVP on H to F, def2-TZVP on heavier atoms (less the main groups' f functions), and diffuse functions on N, chalcogens and halogens. They were ranked by their free energy in ωB97M-V, the main method, less 8 kJ/mol for each bound water, which is our estimate of its gain from outer waters. The lowest was given outer waters, as were any close second and any likely form with one or two more bound waters, which may last only among outer ones. The lowest of those was then taken, by that method and the potential's vibrations, or by DFT's own where those were in doubt. It's used in every method. The model with no outer waters uses the form from which that cluster was begun, which needn't be its own lowest. Except under its clusters, a species is described below as it is with no outer waters.", "outer_waters": "The learned potential searched about 250 arrangements of the outer waters on that form, and B3LYP-D4 relaxed the whole of the likeliest cluster in which the solute keeps its protons and ligands. Its vibrations are from one-sided differences of DFT's forces, less the potential's estimate of their anharmonic error. A solute X has the chemical potential of X(H₂O)₁₂, less that of (H₂O)₁₂ at a twelfth of the liquid's concentration. One minimum so stands for the liquid's many arrangements. Bound waters may come off as it relaxes, which leaves more than 12 outer ones, and those further ones are subtracted at water's own chemical potential. The solute's conformation isn't searched again among the waters, so it may keep an inner hydrogen bond that they would really open. A free ligand, or an ion with only water's ligands, usually has the mean of two or three independent searches. Any CCSD(T) value with outer waters is ωB97M-V's, plus what CCSD(T) changes in the reaction without them, in which each proton is for this counted as H₃O⁺ less H₂O. There is none if a species has another form among the waters.", "free_energies": "All methods share the terms for nuclear motion: a rigid rotor with B3LYP-D4's unscaled harmonic vibrations, from differences of its forces, with Grimme's free-rotor entropy for modes under about 100 cm⁻¹. Small imaginary wavenumbers, which waters' nearly free turns often give, count as real. The terms include the spin's multiplicity and the symmetry number, which for a complex and its clusters is that of its donors on the nearest ideal polyhedron, halved if it's chiral and its ligand isn't. A linear complex has the whole molecule's, if that is larger. Other forms, conformers and orbital degeneracy aren't counted. Solutes are at 1 mol/L, and water is the pure liquid.", "stand_ins": "So it searched again, with a closed-shell element standing in for the centre, for the outer waters of [WO₂(OH)₂(H₂O)₂], and for the forms and outer waters of [WO(OH)₄(H₂O)]⁻. DFT relaxed both results with the real element, and the second was taken if it was clearly lower or a new form.", "energies": "Final energies are single points by PySCF, in the def2-TZVPD basis with density fitting, in SMD's continuum of water at 25 °C, with SMD18's radii for Br and I and at least 2 Å for each metal. Elements past Kr have def2's scalar-relativistic core potentials, and there is no other relativity, no spin–orbit coupling and no counterpoise correction. The second continuum is C-PCM, with 1.2 times the van der Waals radii (1.32 Å for H, and at least 2.4 Å for metals) and no surface tensions. The values in a vacuum are on the same structures. There most ions with two or more negative charges don't bind their last electrons, which only the basis holds in. Open shells are unrestricted. Several fillings of the centre's open shell were tried where its levels lie close.", "water": "With outer waters, a water molecule's chemical potential is the step from (H₂O)₁₂ to (H₂O)₁₃, by the means of about 16 searches of each. Without them, it's that of one molecule in the continuum, at 55.34 mol/L.", "protons": "With outer waters, the proton's chemical potential is calculated, as the step from (H₂O)₁₂ to H⁺(H₂O)₁₂. Without them it isn't calculated: its hydration free energy is −1112.5 kJ/mol, which Tissandier and colleagues derived from measurements (as given by Kelly, Cramer and Truhlar, J. Phys. Chem. B 111, 408).", "electrons": "The electron is at the standard hydrogen electrode, with H₂ gas at 1 bar calculated in the same method.", "properties": "Charges, spins and Wiberg's bond orders are of ωB97M-V's orbitals in SMD, in intrinsic atomic orbitals that are built on the free atoms' Hartree–Fock orbitals. The frontier levels are that calculation's too, where the lowest empty one is often a diffuse state, and the dipole is about the centre of mass.", "tests": "Of 464 species that were searched again with twice the starts, 13 came out over 14 kJ/mol lower with outer waters, which is 2.5 powers of ten in a constant, and 13 as much higher. The largest fall was 25 kJ/mol. Of 925 searches of outer waters on ions that had several, 1 ended over 25 kJ/mol above their middle one, or the lower of two. Such a stray is left out, but wouldn't be noticed in a complex with a ligand, which nearly always has only one. In 189 reactions with no outer waters, ωB97M-V/def2-QZVPPD was 2.9 kJ/mol from the main method on average (4.2% of their free energies' mean size). In 189 reactions with no outer waters, ωB97M-V by Psi4 was 0.9 kJ/mol from the main method on average (1.3% of their free energies' mean size).", "runs": "The runs below include those on rival forms, whose warnings needn't apply to the forms that are used."}, "results": [{"model": "with 12 outer waters", "equation": "[WO₂(OH)₂(H₂O)₂] + e⁻ ⇌ [WO(OH)₄(H₂O)]⁻", "known_error": "Against 76 potentials that were measured, or follow from measured constants, ωB97M-V's values with 12 outer waters were 0.20 V off on average (34% of their mean size), with a mean error of +0.12. The other methods' average misses were: PBE0-D3(BJ) 0.19, r²SCAN-D4 0.31, CCSD(T) 0.08 (on 12). Between like-charged cases that differ only in the ion or the ligand, the 104 changes were off by 35% of their measured mean size, and 96% of the 83 of 0.2 V or more had the right sign. Within one oxidation state, the 46 changes were off by 14% of their measured mean size, and 100% of the 35 of 0.2 V or more had the right sign. The check of ωB97M-V, whose marks were 0.3 V, 50% and 85%, was passed. For the 5 with this case's charges, the mean error was +0.05, with a standard deviation of 0.33. For the 47 with only water's ligands, the mean error was +0.14, with a standard deviation of 0.27. Too few have this ion to give an error for those.", "scatter": "Independent searches of one solute's outer waters scatter by about 6 kJ/mol, which here is a standard deviation of about 0.05 in the value.", "standard potential against the hydrogen electrode, in V": {"ωB97M-V": -0.69, "PBE0-D3(BJ)": -0.76, "r²SCAN-D4": -1.03}, "agreement": "The 3 methods agree in sign, and span 0.34, or 49% of ωB97M-V's value. They share the structures and the model of the water, whose errors aren't in that spread."}, {"model": "with no outer waters", "equation": "[WO₂(OH)₂(H₂O)₂] + e⁻ ⇌ [WO(OH)₄(H₂O)]⁻", "known_error": "Against 76 potentials that were measured, or follow from measured constants, ωB97M-V's values with no outer waters were 0.47 V off on average (83% of their mean size), with a mean error of +0.43. The other methods' average misses were: PBE0-D3(BJ) 0.36, r²SCAN-D4 0.27, LC-ωPBE-D3(BJ) 0.44, CCSD(T) 0.29 (on 12). Between like-charged cases that differ only in the ion or the ligand, the 104 changes were off by 29% of their measured mean size, and 99% of the 83 of 0.2 V or more had the right sign. Within one oxidation state, the 46 changes were off by 18% of their measured mean size, and 100% of the 35 of 0.2 V or more had the right sign. The check of ωB97M-V, whose marks were 0.3 V, 50% and 85%, was missed. For the 5 with this case's charges, the mean error was +0.32, with a standard deviation of 0.23. For the 47 with only water's ligands, the mean error was +0.43, with a standard deviation of 0.37. Too few have this ion to give an error for those.", "standard potential against the hydrogen electrode, in V": {"ωB97M-V": -0.61, "PBE0-D3(BJ)": -0.86, "r²SCAN-D4": -1.08, "LC-ωPBE-D3(BJ)": -0.69}, "agreement": "The 4 methods agree in sign, and span 0.47, or 77% of ωB97M-V's value. They share the structures and the model of the water, whose errors aren't in that spread.", "in_another_continuum": {"ωB97M-V in C-PCM": -0.6}}], "free_energy's_parts_kJ_per_mol, with H₂ as the reductant": {"ωB97M-V energy in a vacuum": 1332.3, "ωB97M-V SMD solvation": -137.8, "the protons' cited hydration": -1112.5, "B3LYP-D4 nuclear motion, with spin and symmetry": -23.3, "total with no outer waters": 58.7, "ωB97M-V change to the model with outer waters": 8.2, "total with 12 outer waters": 66.9}, "species": [{"species": "[WO₂(OH)₂(H₂O)₂]", "spin": "singlet", "coordination_number": 6, "shape": "distorted octahedral", "opposite_each_other": ["H₂O and O", "H₂O and O"], "bonds_to_the_centre": [{"donor": "O", "B3LYP-D4_lengths_Å": [1.736, 1.736], "ωB97M-V_bond_orders": [1.66, 1.66]}, {"donor": "OH", "B3LYP-D4_lengths_Å": [1.942, 1.942], "ωB97M-V_bond_orders": [0.75, 0.75]}, {"donor": "H₂O", "B3LYP-D4_lengths_Å": [2.368, 2.371], "ωB97M-V_bond_orders": [0.2, 0.2]}], "ωB97M-V_charges_e": {"W": 2.06, "O, on average": -0.73, "OH, on average": -0.44, "H₂O, on average": 0.14}, "most_positive_proton": {"on": "O", "ωB97M-V_charge_e": 0.435, "B3LYP-D4_bond_length_Å": 0.972}, "ωB97M-V_levels_eV": {"highest filled": -10.735, "lowest empty": 0.649}, "ωB97M-V_dipole_D": 15.81, "ωB97M-V_SMD_solvation_energy_kJ_per_mol": -199.1, "B3LYP-D4_zero_point_energy_kJ_per_mol": 213.3, "symmetry_number": 2, "searched": {"relaxations by the learned potential": 264, "constitutions ranked by DFT": 16, "forms that DFT began to relax": 6}, "other_forms": [{"form": "[WO₂(OH)₂(H₂O)]", "spin": "singlet", "shape": "trigonal bipyramidal", "donors": {"O": 2, "OH": 2, "H₂O": 1}, "free_energy_above_it_with_no_outer_waters_kJ_per_mol": {"ωB97M-V": 1.0, "PBE0-D3(BJ)": -3.0, "r²SCAN-D4": 3.3, "LC-ωPBE-D3(BJ)": -0.4}}, {"form": "[WO₂(OH)₂]", "spin": "singlet", "shape": "tetrahedral", "donors": {"O": 2, "OH": 2}, "free_energy_above_it_with_no_outer_waters_kJ_per_mol": {"ωB97M-V": 2.8, "PBE0-D3(BJ)": -4.5, "r²SCAN-D4": 8.2, "LC-ωPBE-D3(BJ)": -1.0}}], "B3LYP-D4_harmonic_wavenumbers_cm⁻¹": "31i 85 137 143 172 197 206 212 221 254 284 292 304 327 354 422 443 570 570 584 608 741 769 890 966 1588 1596 3737 3740 3796 3799 3812 3812", "B3LYP-D4_atoms_Å": "W 0.000 0.000 0.000; O -0.137 0.229 1.715; O 1.874 -0.468 -0.201; O -0.012 -2.338 0.377; O 0.011 -0.848 -2.214; O 0.138 1.600 -0.660; O -1.875 -0.406 -0.303; H 2.200 -1.303 0.169; H -0.912 -2.698 0.437; H 0.443 -2.886 -0.285; H 0.913 -0.986 -2.550; H -0.449 -1.693 -2.353; H -2.202 -0.504 -1.211", "its_clusters_with_outer_waters": [{"hydrogen_bonds_given_to_the_outer_waters": 6, "hydrogen_bonds_taken_from_them": 5, "ωB97M-V_charge_on_them_e": 0.2, "B3LYP-D4_bonds_to_the_centre_Å": {"O": [1.749, 1.761], "OH": [1.928, 1.93], "H₂O": [2.247, 2.318]}, "ωB97M-V_chemical_potential_less_that_with_no_outer_waters_kJ_per_mol": -12.8}, {"hydrogen_bonds_given_to_the_outer_waters": 4, "hydrogen_bonds_taken_from_them": 5, "ωB97M-V_charge_on_them_e": 0.04, "B3LYP-D4_bonds_to_the_centre_Å": {"O": [1.741, 1.744], "OH": [1.932, 1.949], "H₂O": [2.291, 2.396]}, "ωB97M-V_chemical_potential_less_that_with_no_outer_waters_kJ_per_mol": 10.9}, {"hydrogen_bonds_given_to_the_outer_waters": 6, "hydrogen_bonds_taken_from_them": 6, "ωB97M-V_charge_on_them_e": 0.17, "B3LYP-D4_bonds_to_the_centre_Å": {"O": [1.741, 1.758], "OH": [1.93, 1.941], "H₂O": [2.297, 2.316]}, "ωB97M-V_chemical_potential_less_that_with_no_outer_waters_kJ_per_mol": -12.2}], "the_first_cluster's_B3LYP-D4_atoms_Å": "W 0.000 0.000 0.000; O -0.293 0.773 1.542; O 1.827 -0.557 0.258; O -0.272 -2.079 0.988; O 0.164 -1.453 -1.706; O 0.343 1.332 -1.100; O -1.867 -0.288 -0.396; H 2.083 -1.507 0.292; H -1.116 -2.563 0.761; H 0.476 -2.683 0.751; H 0.928 -1.487 -2.336; H -0.463 -2.200 -1.872; H -2.183 -0.501 -1.315; O -2.582 -3.387 0.588; H -2.496 -4.024 1.338; H -3.135 -2.642 0.933; O -2.737 -0.794 -2.902; H -2.016 -0.272 -3.324; H -2.431 -1.722 -2.892; O 2.754 1.183 -2.506; H 2.721 1.840 -3.217; H 1.919 1.315 -2.001; O 2.951 -3.783 -2.143; H 2.782 -2.928 -2.600; H 2.435 -4.439 -2.636; O -1.743 -3.322 -2.038; H -1.547 -4.203 -2.390; H -2.089 -3.461 -1.124; O 2.311 -1.357 -3.321; H 2.140 -1.366 -4.274; H 2.559 -0.420 -3.095; O -3.741 -1.033 1.431; H -3.276 -0.786 2.263; H -3.140 -0.668 0.738; O -2.067 -0.192 3.537; H -1.624 -1.036 3.764; H -1.450 0.222 2.896; O -2.166 -4.863 2.881; H -1.593 -5.639 2.782; H -1.588 -4.165 3.271; O -0.687 -2.651 3.680; H -0.377 -2.412 2.776; H 0.113 -2.722 4.223; O -0.725 0.963 -3.726; H -0.328 1.116 -2.841; H -0.013 0.557 -4.241; O 2.045 -3.296 0.347; H 2.368 -3.556 -0.557; H 2.604 -3.760 0.988"}, {"species": "[WO(OH)₄(H₂O)]⁻", "spin": "doublet", "spins_tried": ["doublet"], "ωB97M-V_⟨S²⟩": 0.754, "coordination_number": 6, "shape": "distorted octahedral", "opposite_each_other": ["H₂O and O", "OH and OH", "OH and OH"], "bonds_to_the_centre": [{"donor": "O", "B3LYP-D4_lengths_Å": [1.738], "ωB97M-V_bond_orders": [1.66]}, {"donor": "OH", "B3LYP-D4_lengths_Å": [2.0, 2.0, 2.002, 2.002], "ωB97M-V_bond_orders": [0.65, 0.65, 0.64, 0.65]}, {"donor": "H₂O", "B3LYP-D4_lengths_Å": [2.674], "ωB97M-V_bond_orders": [0.1]}], "ωB97M-V_charges_e": {"W": 1.89, "OH, on average": -0.54, "H₂O": 0.06, "O": -0.78}, "ωB97M-V_spin_on_the_centre": 0.96, "most_positive_proton": {"on": "O", "ωB97M-V_charge_e": 0.415, "B3LYP-D4_bond_length_Å": 0.97}, "ωB97M-V_levels_eV": {"highest filled": -7.235, "lowest empty": 0.803}, "ωB97M-V_dipole_D": 8.42, "ωB97M-V_SMD_solvation_energy_kJ_per_mol": -336.9, "B3LYP-D4_zero_point_energy_kJ_per_mol": 206.3, "symmetry_number": 4, "searched": {"relaxations by the learned potential": 528, "constitutions ranked by DFT": 29, "forms that DFT began to relax": 13}, "other_forms": [{"form": "[WO(OH)₄]⁻", "spin": "doublet", "shape": "square pyramidal", "donors": {"OH": 4, "O": 1}, "free_energy_above_it_with_no_outer_waters_kJ_per_mol": {"ωB97M-V": -15.8, "PBE0-D3(BJ)": -20.9, "r²SCAN-D4": -16.1, "LC-ωPBE-D3(BJ)": -19.0}}], "B3LYP-D4_harmonic_wavenumbers_cm⁻¹": "72 80 113 125 168 204 213 221 229 267 270 299 326 341 346 368 383 509 516 532 588 739 765 771 872 914 1579 3761 3766 3770 3772 3773 3839", "B3LYP-D4_atoms_Å": "W 0.000 0.000 0.000; O -0.615 1.216 1.464; O -0.747 2.225 -1.283; O 1.664 1.110 -0.047; O 0.481 -1.448 0.833; O -1.946 -0.289 -0.369; O 0.434 -0.391 -1.915; H -1.568 1.166 1.639; H -0.419 2.153 -2.193; H -1.712 2.185 -1.372; H 1.731 1.743 0.684; H -2.170 -0.674 -1.230; H -0.274 -0.788 -2.445", "forms_compared_with_outer_waters": {"about": "Each is from its own search, and as DFT left it. Their free energies are by ωB97M-V and the learned potential's vibrations, and are unsure by about 10 kJ/mol. ", "forms": [{"form": "[WO(OH)₄(H₂O)]⁻", "spin": "doublet", "shape": "octahedral", "donors": {"OH": 4, "H₂O": 1, "O": 1}, "free_energy_kJ_per_mol": 0}, {"form": "[WO(OH)₄]⁻", "spin": "doublet", "shape": "square pyramidal", "donors": {"OH": 4, "O": 1}, "free_energy_kJ_per_mol": 5}]}, "its_clusters_with_outer_waters": [{"hydrogen_bonds_given_to_the_outer_waters": 6, "hydrogen_bonds_taken_from_them": 8, "ωB97M-V_charge_on_them_e": -0.31, "B3LYP-D4_bonds_to_the_centre_Å": {"O": [1.747], "OH": [1.989, 1.997, 2.012, 2.03], "H₂O": [2.545]}, "ωB97M-V_chemical_potential_less_that_with_no_outer_waters_kJ_per_mol": -1.8}, {"hydrogen_bonds_given_to_the_outer_waters": 6, "hydrogen_bonds_taken_from_them": 9, "ωB97M-V_charge_on_them_e": -0.35, "B3LYP-D4_bonds_to_the_centre_Å": {"O": [1.746], "OH": [1.984, 1.996, 2.022, 2.028], "H₂O": [2.519]}, "ωB97M-V_chemical_potential_less_that_with_no_outer_waters_kJ_per_mol": -5.3}], "the_first_cluster's_B3LYP-D4_atoms_Å": "W 0.000 0.000 0.000; O -0.338 0.384 1.922; O -1.333 2.167 -0.074; O 1.414 1.410 0.017; O 0.934 -1.474 0.076; O -1.889 -0.736 -0.095; O -0.084 0.318 -1.985; H -1.196 0.155 2.334; H -1.278 2.533 -0.988; H -2.280 1.979 0.109; H 1.578 1.793 0.900; H -2.116 -1.072 -0.989; H -0.730 -0.251 -2.443; O -0.043 -3.504 -1.621; H 0.338 -2.838 -1.006; H -0.437 -4.174 -1.041; O 1.804 3.569 -1.627; H 1.706 2.779 -1.036; H 1.671 4.344 -1.035; O 0.205 -3.400 2.052; H -0.758 -3.209 2.023; H 0.571 -2.762 1.408; O -1.913 -1.800 -2.693; H -2.610 -2.217 -3.221; H -1.309 -2.527 -2.402; O -0.632 2.841 -2.663; H -0.425 1.871 -2.561; H 0.221 3.263 -2.391; O -0.467 4.201 1.548; H -0.835 3.482 0.974; H -1.231 4.607 1.985; O 1.239 2.364 2.847; H 0.712 3.130 2.536; H 0.636 1.600 2.656; O 1.292 5.713 0.102; H 0.604 5.245 0.637; H 0.814 6.415 -0.364; O -3.693 1.022 0.752; H -3.142 0.275 0.383; H -4.547 0.980 0.297; O -2.456 -2.545 1.796; H -3.165 -3.136 1.504; H -2.279 -1.930 1.029; O -2.881 -0.161 3.196; H -3.342 0.328 2.484; H -2.852 -1.082 2.855; O -1.386 3.511 -5.210; H -1.125 3.276 -4.285; H -2.252 3.935 -5.121"}], "run_times": ["a search by a learned potential (OrbMol-v2, with a cheap continuum), with single points by B3LYP-D4 in C-PCM water in PySCF, 3 runs (3 to 13 atoms): 18 to 216 s each on 8 vCPUs (AMD EPYC, Intel Xeon).", "relaxation of the likeliest forms by B3LYP-D4 in C-PCM water, in PySCF, 4 runs (10 to 13 atoms): 105 to 366 s each on 8 vCPUs (AMD EPYC).", "a search by a learned potential (OrbMol-v2, with a cheap continuum), with single points and forces by B3LYP-D4 in C-PCM water in PySCF, 2 runs (13 to 16 atoms): 152 to 277 s each on 8 vCPUs (AMD EPYC, Intel Xeon).", "relaxation of the likeliest forms by B3LYP-D4 in C-PCM water, in PySCF (3 atoms): 17 s on 4 vCPUs (AMD EPYC).", "vibrations by B3LYP-D4 in C-PCM water, in PySCF, 5 runs (2 to 10 atoms): 5 to 275 s each on 4 vCPUs (AMD EPYC).", "def2-TZVPD single points in PySCF, in four functionals in SMD water, and in ωB97M-V also in C-PCM and a vacuum, 10 runs (2 to 13 atoms): 5 to 377 s each on 4 vCPUs (AMD EPYC).", "vibrations by B3LYP-D4 in C-PCM water, in PySCF, 2 runs (13 atoms): 185 to 216 s each on 16 vCPUs (AMD EPYC, Intel Xeon).", "a search for forms with more bound waters by a learned potential (OrbMol-v2, with a cheap continuum), with single points by B3LYP-D4 in C-PCM water in PySCF (16 atoms): 46 s on 8 vCPUs (AMD EPYC).", "a search of outer waters by a learned potential (OrbMol-v2, with a cheap continuum), 7 runs (46 to 49 atoms): 642 to 1,286 s each on 32 vCPUs (AMD EPYC, Intel Xeon).", "relaxation with outer waters by B3LYP-D4 in C-PCM water, in PySCF, 14 runs (46 to 49 atoms): 546 to 1,928 s each on 16 vCPUs (AMD EPYC, Intel Xeon).", "a search of outer waters by a learned potential (OrbMol-v2, with a cheap continuum), with a closed-shell stand-in for the centre, 7 runs (46 to 49 atoms): 505 to 1,576 s each on 32 vCPUs (AMD EPYC, Intel Xeon).", "vibrations with outer waters by B3LYP-D4 in C-PCM water, in PySCF, 12 runs (49 atoms): 1,190 to 1,919 s each on 32 vCPUs (AMD EPYC, Intel Xeon).", "def2-TZVPD single points in PySCF, in three functionals in SMD water, 7 runs (46 to 49 atoms): 853 to 1,355 s each on 16 vCPUs (AMD EPYC, Intel Xeon).", "a search by a learned potential (OrbMol-v2, with a cheap continuum and a closed-shell stand-in for the centre), with single points by B3LYP-D4 in C-PCM water in PySCF (13 atoms): 132 s on 8 vCPUs (AMD EPYC).", "a search by a learned potential (OrbMol-v2, with a cheap continuum and a closed-shell stand-in for the centre), with single points and forces by B3LYP-D4 in C-PCM water in PySCF (13 atoms): 145 s on 8 vCPUs (Intel Xeon).", "relaxation by B3LYP-D4 in C-PCM water, in PySCF (2 atoms): 17 s on 4 vCPUs (AMD EPYC)."]}